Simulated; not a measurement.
{"formula": "NaZn2(SO3)2(OH)·H2O", "space_group": "P-1", "property": "Bader charges", "method": {"name": "r²SCAN+rVV10, with Bader's analysis of the density", "program": "our DFT code", "known_error": "In our tests on over 100 crystals, our DFT code's and VASP's mean charges of an element differed by 0.01 e in the median, and by about 0.3 e at most, in perchlorates, where our DFT code's match a calculation with all the electrons."}, "notes": ["Sites are numbered by element in the order of the structure's list, and are given only where an element's atoms differ by 0.05 e or more.", "A Bader charge is not an oxidation state: in a salt it's usually smaller, and in an alloy it also counts how the atoms share the space.", "Our own script averages the atoms' charges, and gives any maximum of the density on a bond between two like atoms of a non-metal or metalloid to those atoms.", "The remaining notes are on the crystal's structure and ground state.", "The gap in r²SCAN+rVV10 is typically 20 to 30% too narrow, by our tests."], "structure": {"cell": {"a": 6.27, "b": 7.7, "c": 8.806, "alpha": 101.13, "beta": 109.45, "gamma": 111.83}, "sites": [["Na", "2i", 0.0752, 0.1803, 0.4154], ["Zn", "1a", 0, 0, 0], ["Zn", "1d", 0.5, 0, 0], ["Zn", "2i", 0.3171, 0.8287, 0.3053], ["H", "2i", 0.0476, 0.5517, 0.7649], ["H", "2i", 0.1147, 0.7159, 0.9928], ["H", "2i", 0.203, 0.4495, 0.2299], ["S", "2i", 0.2545, 0.2596, 0.8029], ["S", "2i", 0.432, 0.6923, 0.647], ["O", "2i", 0.0152, 0.8326, 0.3481], ["O", "2i", 0.0902, 0.5116, 0.203], ["O", "2i", 0.2137, 0.8565, 0.0695], ["O", "2i", 0.2304, 0.0819, 0.8696], ["O", "2i", 0.2923, 0.2587, 0.2364], ["O", "2i", 0.3148, 0.7393, 0.7667], ["O", "2i", 0.4148, 0.2602, 0.7065], ["O", "2i", 0.4709, 0.8584, 0.5692]], "relaxed_in": "r²SCAN+rVV10", "starting_structure": "a calculated one from the Materials Project"}, "values": {"mean_charges_e": {"Na": 0.9, "Zn": 1.43, "H": 0.63, "S": 2.6, "O": -1.35}, "charges_of_unlike_sites_e": {"O1": -1.39, "O2": -1.26, "O3": -1.27, "O4": -1.37, "O5": -1.39, "O6": -1.39, "O7": -1.4, "O8": -1.37}, "mean_basin_volumes_Å3": {"Na": 8.9, "Zn": 8.9, "H": 1.7, "S": 13.7, "O": 14.3}}, "ground_state": {"method": "r²SCAN+rVV10", "program": "our DFT code", "energy_above_hull_meV_per_atom": 88, "magnetic_order": "none"}, "run_times": {"this_property": ["Our DFT code, r²SCAN+rVV10 single point with Bader charges (32 atoms, 120 k-points): 33 s on 16 vCPUs (AMD EPYC)."]}}